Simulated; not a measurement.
{"formula": "NaLi3NiTeO6", "space_group": "C2", "property": "refractive index and optical absorption", "method": {"name": "r²SCAN+U by independent particles, moved to HSE06's gap, without excitons, local fields, phonons or spin–orbit coupling", "program": "dft", "known_error": "We have no test on magnets, and in our tests on 54 other crystals with direct gaps over 1.2 eV, it missed the refractive index measured below the gap by 3% on average."}, "notes": ["In a magnet one shift for all transitions is crude, and those within an ion's own shell, which colour many such crystals, are missing. If p, d or f levels of Te form a band edge, spin–orbit coupling mixes them, which can brighten a weak or forbidden transition, though not one that parity forbids, and can shrink the spread between polarisations.", "The onsets share the error of HSE06's gap. In our tests on 44 magnetic insulators of 3d metals, HSE06 missed the measured gap, mostly an edge of absorption, by 0.7 eV on average, and was usually too wide.", "The remaining notes are on the crystal's structure and ground state.", "In our tests on oxides of divalent Mn or Ni, the gap in r²SCAN with a U was mostly too narrow, by up to 1.8 eV.", "r²SCAN+U can choose the wrong magnetic order, or give one to a crystal that really has none."], "values": {"refractive_index_at_long_wavelengths": 1.81, "electronic_permittivity": 3.29, "refractive_index_at_589_nm": 1.84, "refractive_index_at_589_nm_by_polarisation": {"nearly perpendicular to the ab plane": 1.83, "nearly perpendicular to the ac plane": 1.85, "at 6° from a": 1.85}, "birefringence_at_long_wavelengths": 0.024, "birefringence_at_589_nm": 0.027, "abbe_number": 41, "onset_of_direct_absorption_at_1_per_μm_eV": 5.15, "onset_above_band_gap_eV": 0.82, "onset_of_direct_absorption_at_10_per_μm_eV": 5.54, "direct_absorption_at_589_nm_per_μm": 0, "efficiency_of_an_ideal_solar_cell_0.5_μm_thick_by_direct_absorption_percent": 0.0}, "structure": {"cell": {"a": 5.292, "b": 9.154, "c": 5.177, "beta": 110.4}, "sites": [["Na", "2a", 0, 0, 0], ["Li", "2b", 0, 0.171, 0.5], ["Li", "2b", 0, 0.4958, 0.5], ["Li", "2b", 0, 0.8311, 0.5], ["Ni", "2a", 0, 0.6659, 0], ["Te", "2a", 0, 0.3325, 0], ["O", "4c", 0.2087, 0.4877, 0.2372], ["O", "4c", 0.2215, 0.3204, 0.7723], ["O", "4c", 0.2542, 0.6899, 0.764]], "relaxed_in": "r²SCAN+U (U = 2.4 eV on Ni)", "starting_structure": "a calculated one from the Open Quantum Materials Database"}, "ground_state": {"method": "r²SCAN+U", "program": "dft", "energy_above_hull_meV_per_atom": 31, "magnetic_order": "antiferromagnetic"}, "notes_on_the_results": {"notes": ["Every transition is moved up by 1.04 eV, which makes the least direct gap 4.40 eV, as in HSE06. The band gap in HSE06 is 4.33 eV, and without phonons nothing is absorbed between the two.", "The transition across r²SCAN+U's least direct gap is weak: its Kane energy 2|p|²/m is 0.04 eV, as a mean over polarisations. The first transition at that point whose mean Kane energy is 1 eV or more lies 0.94 eV higher.", "Direct absorption that is under 1 per μm, but can still matter in a thick piece, begins at the least direct gap of 4.40 eV.", "Some polarisation reaches 1 per μm at 5.11 eV, and at 5.25 eV all of them do, a spread of 0.14 eV. The first polarisation lies at 12° from a and the last nearly perpendicular to the ab plane, 78° apart.", "Up to 11 eV, the mean ε₂, smoothed by 0.1 eV, has peaks of 2.4 at 6.3 eV and 3.9 at 9.9 eV."]}, "run_times": {"this_property": ["HSE06 single point with band energies (24 atoms, 24 k-points, bands at 4 k-points, spin-polarised): 69 s on 16 vCPUs (Intel Xeon).", "r²SCAN+U single point with independent-particle optics (24 atoms, 168 k-points, 156 bands, k·p interpolation between the k-points, spin-polarised): 4.3 min on 16 vCPUs (Intel Xeon).", "r²SCAN+U single point with independent-particle optics (24 atoms, 168 k-points, 1 k-point for the optics, 44 empty bands, spin-polarised): 84 s on 16 vCPUs (Intel Xeon).", "Together these used 1.8 vCPU-hours."]}}